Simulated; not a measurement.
{"formula": "EuCd2P2", "space_group": "P-3m1", "property": "relaxed structure and ground state", "method": {"name": "AM05", "program": "VASP 6.6.1", "in_general": "The crystal is relaxed with density functional theory in VASP, a plane-wave PAW code, using AM05, a GGA functional, with spin. DFT starts from a learned potential's guess (PET-MAD or PET-OMat) where that lies near the starting structure, and from the starting structure too where the guess goes far. A few collinear magnetic orders are tried wherever a moment survives, and the relaxation keeps the starting symmetry unless such an order lowers it. All this is at 0 K, for perfectly ordered crystals, without zero-point energy, spin–orbit coupling, a Hubbard U or long-range dispersion forces. VASP gives the energies, forces and stresses, and our own optimiser moves the atoms and the cell, with the stress corrected for the finite cutoff."}, "notes": ["Eu's 4f electrons are in the valence. Functionals often place such levels poorly, and we haven't tested AM05 on them."], "caution": "Some of these results are doubtful; see the notes after them.", "values": {"volume_Å3_per_atom": 21.99, "density_g_per_cm3": 6.62, "formation_energy_eV_per_atom": -0.628, "band_gap_eV": 0.0, "magnetic_order": "ferromagnetic", "net_spin_moment_μB_per_formula_unit": 7.0, "largest_atomic_spin_moment_μB": 6.72}, "structure": {"cell": {"a": 4.285, "c": 6.917}, "sites": [["Eu", "1a", 0, 0, 0], ["Cd", "2d", "1/3", "2/3", 0.3601], ["P", "2d", "1/3", "2/3", 0.758]], "relaxed_in": "AM05", "starting_structure": "a calculated one from the Materials Project", "before_relaxation": {"space_group": "P-3m1", "cell": {"a": 4.34, "c": 7.133}, "sites": [["Eu", "1a", 0, 0, 0], ["Cd", "2d", "1/3", "2/3", 0.3616], ["P", "2d", "1/3", "2/3", 0.753]]}}, "notes_on_the_results": {"notes": ["Relaxed EuCd₂P₂: space group P-3m1, 5 atoms in the primitive cell, 21.99 Å³ per atom, 6.62 g/cm³", "Neighbours: Eu has 6 P at 2.99 Å and 6 Cd at 3.51 Å [EuP₆ octahedron]. Cd has 4 P (3 at 2.61 and 1 at 2.75 Å), 3 Cd at 3.14 Å and 3 Eu at 3.51 Å [CdP₄ tetrahedron]. P has 4 Cd (3 at 2.61 and 1 at 2.75 Å) and 3 Eu at 2.99 Å.", "Formation energy: −0.628 eV per atom, from hcp Eu (space group P6_3/mmc, ferromagnetic in AM05; AM05 puts this form 16 meV per atom lower than bcc Eu), hcp Cd (space group P6_3/mmc) and black P (space group Cmce; measured enthalpies usually start from red P or else from white P, which lies higher).", "Magnetism: undecided, since the lowest states are too close to rank with confidence. One has opposed spins and no net moment, and the results here are for another, which is ferromagnetic, with a net moment of 7.00 μB per formula unit (μ₀M = 0.742 T). The moments within atomic spheres, whose radii are about 0.4 of each atom's shortest bond and so grow with it, are Eu 6.72 μB.", "This is the lowest state found from seven collinear starts. On the structure relaxed from parallel spins, rougher runs with fewer k-points give the states these energies in meV per Eu, by the share of Eu–Eu pairs that are opposed: parallel, 0; none at 4.28 Å, all at 6.92 Å and none at 7.42 Å, +6.0; 1/3 at 4.28 Å, none at 6.92 Å and 2/3 at 7.42 Å, +15.2; 2/3 at 4.28 Å, all at 6.92 Å and 2/3 at 7.42 Å, +22. With the full k-points, and relaxed only where that promised a gain, the best other state lies 5.4 meV per Eu higher. The list leaves out further states, from +22 up.", "Band gap (AM05): none, as the valence and conduction bands overlap, by at least 0.21 eV. The density of states at the Fermi level, averaged over about 0.1 eV, is 0.13 per eV per atom. Its spin polarisation is 96%, in favour of the majority spin. It is on the verge of being a half-metal, and isn't counted as one: the minority spin has a gap of 1.07 eV, with the Fermi level within 0.05 eV of its upper edge."]}, "run_times": {"this_calculation": ["VASP, AM05 single point, 7 runs (spin-polarised): from 31 s (5 atoms, 75 k-points, light settings) to 3.3 min (10 atoms, 144 k-points, light settings) on 16 vCPUs, summing to 13 min.", "VASP, AM05 single point, 3 runs (20 atoms, 72 k-points, spin-polarised, light settings): 3.7 to 10 min each on 32 vCPUs, summing to 19 min.", "The learned potential PET-OMat, finite-difference Hessian to precondition DFT's relaxation (5 atoms): 11 s on 4 vCPUs (AMD EPYC).", "VASP, AM05 relaxation (5 atoms, 240 k-points, spin-polarised, 3 steps): 3.2 min on 16 vCPUs (AMD EPYC).", "VASP, AM05 single point with band energies (5 atoms, 450 k-points, bands at 618 k-points, spin-polarised): 7.3 min on 16 vCPUs (AMD EPYC).", "Together these used 17 vCPU-hours."]}}